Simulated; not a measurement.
{"formula": "AlAs", "space_group": "F-43m", "property": "the optical frequencies, with the atoms that move in each", "method": {"name": "lattice dynamics at Γ, starting from the crystal as relaxed in PBEsol", "program": "our DFT code", "run_in": "PBEsol", "as_run": ["Our DFT code calculated the vibrations at Γ by perturbation theory in PBEsol, for the relaxed crystal."], "in_general": "The harmonic frequencies at the zone centre of the primitive cell are calculated in the ground state's own method and magnetic order, for a metal or an insulator. They leave out the longitudinal shift, anharmonicity and the rest of the zone, so they can't show that a crystal is stable. Against 15 or more crystals' measurements, r²SCAN's and HSE06's highest frequency was typically 2 or 3% off, more if soft. Our DFT code gives the force constants, or VASP the forces on displaced atoms, from which our own scripts take them. The scripts impose the crystal's symmetry and the acoustic sum rule, and find the modes."}, "notes": ["Our DFT code calculated the vibrations at Γ by perturbation theory in PBEsol, for the relaxed crystal."], "structure": {"cell": {"a": 5.676}, "sites": [["Al", "4a", 0, 0, 0], ["As", "4c", 0.25, 0.25, 0.25]], "relaxed_in": "PBEsol", "starting_structure": "a measured one from the Crystallography Open Database"}, "values": {"lowest_optical_vibration_at_Γ_in_cm⁻¹": 353, "highest_vibration_at_Γ_without_the_longitudinal_shift_in_cm⁻¹": 353}, "notes_on_the_results": {"notes": ["Optical vibrations at Γ in cm⁻¹: 353 (×3). Its kinetic energy is 74% Al and 26% As. In a polar crystal these are the transverse frequencies.", "Each element's frequency in cm⁻¹, if one of its atoms moved in every primitive cell, all in step, with the other atoms held, as a root mean square over sites and directions: Al 303 and As 182. The root mean square of all the frequencies at Γ, with the three acoustic ones as zero, is 250 cm⁻¹."]}, "run_times": {"this_calculation": ["Our DFT code, PBEsol DFPT Γ-point phonons with their ground state (2 atoms, 7×7×7 k-mesh): 5 s on 4 vCPUs (Intel Xeon)."]}}